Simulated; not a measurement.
{"formula": "NiCu", "space_group": "P4/mmm", "property": "dilute substitutional solute", "of": {"solute": "Nb"}, "method": {"name": "r²SCAN supercell, relaxed in a fixed cell and corrected for its strain", "program": "our DFT code", "known_error": "In pure non-magnetic metals, plain r²SCAN missed 22 measured heats of solution by 0.13 eV on average and up to 0.5, 32 changes of volume by 0.6 Å³ and up to 3.8, with transition metals' the worst, and 18 bindings with a vacancy by 0.07 eV and up to 0.2, and all three heats at saturation were 0.3 to 0.7 eV too high; no compound was checked; no magnet was checked in this functional."}, "notes": ["One atom of Nb took the place of one of Cu or Ni in a ferromagnetic supercell of 64 atoms that repeats every 9.9 Å, and the atoms were relaxed in the fixed cell. Each of two unlike sites was calculated.", "No site between the atoms was calculated. Each relaxation kept its starting symmetry, so a lower form with less would have been missed. Zero-point motion and the entropy of vibrations are left out."], "caution": "The crystal's structure or ground state is in some doubt; see the notes after the results.", "structure": {"cell": {"a": 2.484, "c": 3.531}, "sites": [["Ni", "1a", 0, 0, 0], ["Cu", "1d", 0.5, 0.5, 0.5]], "relaxed_in": "r²SCAN", "starting_structure": "an ordered model of a disordered alloy, made by putting other elements into a structure from the Materials Project or the Crystallography Open Database and relaxing it with the learned potential PET-OMat"}, "values": {"replaces": "Cu", "heat_of_solution_from_its_element_eV": -1.31, "chemical_potential_of_the_replaced_atom_for_that_heat_from_its_element_eV": 0.0, "heat_of_solution_at_saturation_eV": -0.19, "change_of_volume_Å3_per_solute_atom": 6.1}, "ground_state": {"method": "r²SCAN", "program": "our DFT code", "energy_above_hull_meV_per_atom": 80, "magnetic_order": "ferromagnetic"}, "repeats": [{"of": "a solute", "report": ["Nb as a solute, by VASP in r²SCAN, with the atoms where our DFT code left them, and our DFT code's values in brackets: its heat of solution is −1.35 eV (−1.31), its heat at saturation is −0.22 eV (−0.19) and it changes the volume by 5.9 Å³ (6.1).", "Only the sites that gave those values were repeated. The repeat keeps the first calculation's atoms and supercell, so it doesn't show whether a lower form was missed, or test the supercell's size. It takes the first calculation's corrections for finer k-points and for the cell's swelling, its bulk modulus, and its chemical potentials as counted from the elements."], "run_times": {"this_calculation": ["Our DFT code, r²SCAN single point (2 atoms, 864 k-points, spin-polarised): 7 s on 4 vCPUs (AMD EPYC)."]}}], "notes_on_the_results": {"notes": ["Its heat of solution on Cu is −1.31 eV, counted from bcc Nb (space group Im-3m), so dissolving it gives off heat. That is for the growth of the host that favours the solute most, with a chemical potential, counted from the element at 0 K, of 0.00 eV for Cu, in equilibrium with elemental Ni. It would be −0.18 eV on Ni, in the growth that favours each. At saturation the heat on Cu is −0.19 eV, with chemical potentials, counted from the elements at 0 K, of −1.13 eV for Nb and 0.00 eV for Cu, in equilibrium with elemental Cu and solid NbNi₃ from the Materials Project. With little or no cost even then, it may dissolve far beyond the dilute limit, or form a compound that isn't listed. The host lies 80 meV per atom above its competing phases, which set the chemical potentials. Its own atoms' are on average that much higher, and one element's may be several times that, which would shift the heats.", "Relaxing moves the nearest atoms: 4 Cu by 0.09 Å outwards on average; 8 Ni by 0.01 Å outwards on average. By the cell's stress and the host's bulk modulus, each atom of Nb would swell the crystal by 6.1 Å³, or 56% of a mean atom's volume. For the fixed cell's strain, 0.02 eV has been taken off its energy there. The Nb has next to no moment. It changes the crystal's net moment by −2.86 μB.", "The remaining notes are on the crystal's structure and ground state.", "Another structure of this formula, one from the Materials Project in space group R-3m, lies 41 meV per atom below the crystal.", "DFT often gives a metal weak moments that the real one lacks, so this one's may not be real."]}, "run_times": {"this_property": ["Our DFT code, r²SCAN single point, 3 runs (2 atoms, 6,400 k-points, spin-polarised): 20 to 24 s each on 4 vCPUs (AMD EPYC), summing to 64 s.", "Our DFT code, r²SCAN single point, 6 runs (64 atoms, spin-polarised): from 46 s (3×3×3 k-mesh) to 4.1 min (200 k-points) on 16 vCPUs (AMD EPYC), summing to 12 min.", "Our DFT code, r²SCAN relaxation in a fixed cell, 4 runs (64 atoms, 3×3×3 k-mesh, spin-polarised): from 64 s (4 steps) to 90 s (5 steps) on 16 vCPUs (AMD EPYC), summing to 5.0 min.", "Its runs, timed or not, include those on the perfect crystal, but not any shared ones behind its elements' energies and its competing phases."]}}